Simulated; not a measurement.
{"fragment": "SiHI2", "formula": "SiHI2", "face": "tetragonal MoSi₂(112)", "about": "Part of a network of reactions for the thermal atomic layer deposition of MoSi2 on itself. The slab was cut from the crystal at rev-vdW-DF2's lattice (a = 3.215, c = 7.867 Å), and is 8.3 Å thick, with its lowest 57% of atoms held and Si outermost. In rev-vdW-DF2 it had the lowest surface energy of 19 endings of 9 low-index faces that aren't polar, each in its smallest cell, at chemical potentials midway between those of the film's equilibria with its two neighbouring solids. In rev-vdW-DF2's tests of this slab with Cl, CO and an adatom, a finer k-mesh than the energies' moved an energy of adsorption by up to 0.02 eV (1.8%), a wider cell (where the site was the same) by 0.03 eV (2.3%), and more held layers by 0.09 eV (7.4%), where the percentages are of those energies' mean size. Its outer atoms shift off their symmetric places, in patterns that lie within 0.02 eV a cell of one another. The film is taken to be this form of the crystal, though it may grow in another, or be amorphous.", "method": "Plane-wave PAW DFT. rev-vdW-DF2 made the structures and vibrations, from starts that learned potentials proposed, and r²SCAN+rVV10, optB88-vdW and RPBE are single points on those structures. optB88-vdW is close kin to rev-vdW-DF2, so their agreement shows little, and RPBE has no dispersion, so it binds large fragments too weakly. A star marks what is adsorbed. Each fragment is alone in its cell on a clean face, where a film that grows is crowded and rough. Energies are electronic, with no zero-point energy unless they say so. The slab is Mo24Si60, with its lowest 48 atoms held, in a cell of 1.24 nm² by 25 Å, with a dipole correction. Its k-mesh is 2×2 shifted for structures and 3×3 for energies, which are extrapolated from a Gaussian smearing of 0.2 eV. Each energy had a search for lower electronic states. rev-vdW-DF2's also tested for a magnet, and the other methods have spin only where it found one. Free molecules and solids were relaxed in rev-vdW-DF2 too, in cells and meshes of their own, and each method has one cutoff for them and the slab. Atoms count as bonded within 1.22 times the sum of their covalent radii plus 0.1 Å, and hollows of different stacking aren't told apart. Wavenumbers are with the slab held still, so by the reduced mass the stretch of a bond to one of its atoms is too low, by up to about half where that atom is much the lighter.", "search": "The learned potential PET-MAD relaxed 112 starts, which were made by docking it at random sites. It then tried 64 changes to the lowest. Another learned potential relaxed 144 more starts. DFT relaxed 5 of the proposed structures.", "known_errors": ["Against 9 binding energies of H, O and small molecules on Ru, Rh and Ir, derived from measurements, the mean absolute error was 0.33 eV (29% of the mean size) in rev-vdW-DF2, 0.49 (43%) in r²SCAN+rVV10, 0.33 (29%) in optB88-vdW and 0.29 (25%) in RPBE. In rev-vdW-DF2, all of them were too strong. RPBE's error is mostly that of NH₃ and two alkanes, which it binds too weakly or not at all. In rev-vdW-DF2, 7 differences between them of over 0.2 eV (0.61 on average) were 25% off, and 100% had the right sign. So rev-vdW-DF2 missed our pass mark (0.2 eV and 25%, with differences under 50% off and 85% right in sign). Trends between faces are barely tested. No measured case had a halogen, a precursor or a large ligand, or was on Mo or a compound.", "A random 75 early fragments were searched again, about three times as hard and from another seed. In rev-vdW-DF2 that found a state over 0.1 eV lower (3% of a mean formation energy) in 6 of them, by at most 0.8 eV. The larger ones among them had had about 50 to 65 starts on PET-MAD, where later ones have 112."], "first_starts_that_became_something_else_on_PET-MAD": {"SiHI* + I*": 30, "SiH* + 2 I*": 7, "SiI2* + H*": 2}, "formation_energy_eV": {"reaction": "2 HI(g) + SiH4(g) → SiHI2* + 2.5 H2(g)", "rev-vdW-DF2": -2.67, "r²SCAN+rVV10": -2.79, "optB88-vdW": -2.77, "RPBE": -1.76, "range": "1.03 eV, 41% of their mean size (0.12 eV without RPBE)", "signs": "agree"}, "in_rev-vdW-DF2": {"bonded": "Si to 1 Si", "bonds_to_the_slab_Å": {"Si2–Si(s)": [2.35]}, "own_bonds_Å": {"I1–Si2": 2.48, "Si2–H3": 1.5, "Si2–I4": 2.48}, "bader_charge_e": -0.19, "bader_charges_e": {"I1": -0.48, "Si2": 1.39, "H3": -0.61, "I4": -0.49}, "work_function_eV": {"clean": 4.58, "with_it": 4.79}, "largest_move_of_a_slab_atom_Å": 0.09, "wavenumbers_cm-1": "11 17 20 47 52 92 252 340 349 624 662 2118", "poses_and_their_eV_above_it_on_the_structures_mesh": [["Si to 1 Si", 0.0], ["Si to 1 Si", 0.02], ["I to 1 Si; Si to 1 Mo and 3 Si", 0.19]], "structure_Å": "I1 0.00 0.00 3.06; Si2 0.82 -2.26 2.43; H3 0.04 -3.24 3.24; I4 3.20 -2.53 3.11; Si(s) 0.76 -2.42 0.09"}, "doubts": ["Some of these results are doubtful; see the notes after them."], "notes_on_the_results": {"doubts": ["In DFT 1 of its 5 starts didn't stay whole, and the lowest of those became SiHI* + I*, so this minimum may be a high and short-lived one, whose energy is no guide to how strongly the face binds it."]}, "run_times": ["a search for a fragment's poses with the learned potential PET-MAD (88 atoms): 358 s on 16 vCPUs (AMD EPYC).", "relaxations with a learned potential, and not DFT (88 atoms): 22 s on one shared H100.", "rev-vdW-DF2 relaxation of a slab, 6 runs (84 to 88 atoms): 23 to 171 s each on 16 vCPUs (AMD EPYC).", "rev-vdW-DF2 single point on a slab, with a search for lower electronic states, 3 runs (84 to 88 atoms): 16 to 288 s each on 16 vCPUs (AMD EPYC).", "r²SCAN+rVV10 single point on a slab, with a search for lower electronic states, 2 runs (84 to 88 atoms): 92 to 105 s each on 16 vCPUs (AMD EPYC).", "optB88-vdW single point on a slab, with a search for lower electronic states, 2 runs (84 to 88 atoms): 29 to 45 s each on 16 vCPUs (AMD EPYC).", "RPBE single point on a slab, with a search for lower electronic states, 2 runs (84 to 88 atoms): 38 to 41 s each on 16 vCPUs (AMD EPYC).", "rev-vdW-DF2 force constants of an adsorbate by finite differences in the DFT code (88 atoms): 288 s on 16 vCPUs (AMD EPYC)."]}